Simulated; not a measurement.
{"formula": "Bi2SeS2", "space_group": "Immm", "property": "Bader charges", "method": {"name": "r²SCAN+rVV10, with Bader's analysis of the density", "program": "our DFT code", "known_error": "In our tests on over 100 crystals, our DFT code's and VASP's mean charges of an element differed by 0.01 e in the median, and by about 0.3 e at most, in perchlorates, where our DFT code's match a calculation with all the electrons."}, "notes": ["A Bader charge is not an oxidation state: in a salt it's usually smaller, and in an alloy it also counts how the atoms share the space.", "Our own script averages the atoms' charges, and gives any maximum of the density on a bond between two like atoms of a non-metal or metalloid to those atoms.", "The values leave out spin–orbit coupling.", "The remaining notes are on the crystal's structure and ground state.", "The ground state's two gaps alone don't show whether spin–orbit coupling has inverted the bands.", "Without spin–orbit coupling, the gap in r²SCAN+rVV10 of a compound of Pb, Bi or Po can be far wider than the real one, as it is in PbTe and Bi₂Te₃.", "With spin–orbit coupling a gap in r²SCAN+rVV10 is usually too narrow, unless the bands are inverted, so it needn't be nearer the real one than the gap without."], "values": {"mean_charges_e": {"Bi": 1.34, "Se": -0.85, "S": -0.91}, "mean_basin_volumes_Å3": {"Bi": 22.6, "Se": 38.1, "S": 30.9}}, "structure": {"cell": {"a": 4.084, "b": 5.56, "c": 12.974}, "sites": [["Bi", "4i", 0, 0, 0.1607], ["Se", "2b", 0, 0.5, 0.5], ["S", "4j", 0.5, 0, 0.3082]], "relaxed_in": "r²SCAN+rVV10", "starting_structure": "a calculated one from the Open Quantum Materials Database"}, "ground_state": {"method": "r²SCAN+rVV10", "program": "our DFT code", "energy_above_hull_meV_per_atom": 81, "magnetic_order": "none"}, "notes_on_the_results": {"notes": ["The remaining notes are on the crystal's structure and ground state.", "The crystal's relaxation began in space group Pnnm with 10 atoms in the primitive cell, and ended within 0.03 Å of the higher symmetry of space group Immm.", "Another structure of this formula, one built by analogy with a form of Bi₂Te₂Se, in space group R-3m, lies 39 meV per atom below the crystal."]}, "run_times": {"this_property": ["Our DFT code, r²SCAN+rVV10 single point with Bader charges (5 atoms, 243 k-points): 15 s on 4 vCPUs (AMD EPYC)."]}}